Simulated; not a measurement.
{"formula": "NdSF", "space_group": "P4/nmm", "property": "elastic stiffness", "method": {"name": "r²SCAN, from the stresses under strains of about 1% with the atoms relaxed, at 0 K", "program": "our DFT code", "known_error": "In our tests of r²SCAN on semiconductors and insulators without moments, the bulk modulus was typically 6% from the measured one (167 crystals), and the shear modulus 4%, mostly too high (57)."}, "notes": ["The constants are the independent ones, in Voigt's notation, with x along a and y in the plane of a and b.", "The first three moduli are a polycrystal's, as Hill's means of Reuss's and Voigt's bounds, and they give the sound speeds and the Debye temperature. The hydrostatic bulk modulus is a single crystal's, in the limit of zero pressure. The minimum conductivity is Cahill's estimate of what vibrations alone would carry in the same solid fully disordered, at high temperature, and isn't the crystal's.", "An elastically stable crystal can still have unstable vibrations.", "With 4f held in the core, any softening from those electrons' order or their response to a strain is left out. In our tests on 19 such crystals of trivalent lanthanides, eight of them elements, the bulk modulus was typically 4% from the measured one.", "The remaining notes are on the crystal's structure and ground state.", "Nd is calculated as trivalent, with its 4f electrons held in the core, so their moment and levels are left out. Its PAW file is pslibrary's, regenerated with an added f projector that was set by agreement with VASP.", "The gap in r²SCAN is typically 20 to 30% too narrow, by our tests."], "values": {"bulk_modulus_GPa": 107, "shear_modulus_GPa": 54.7, "young_modulus_GPa": 140, "poisson_ratio": 0.28, "elastically_stable": true, "elastic_constants_GPa": {"C11": 180, "C12": 69.4, "C13": 77.8, "C33": 157, "C44": 55.1, "C66": 69.3}, "density_g_per_cm3": 6.01, "hydrostatic_bulk_modulus_GPa": 107, "bulk_modulus_bounds_GPa": [107, 107], "shear_modulus_bounds_GPa": [54.0, 55.4], "universal_anisotropy_index": 0.13, "bulk_over_shear_modulus": 1.96, "young_moduli_along_x_y_z_GPa": [135, 135, 109], "linear_compressibilities_along_x_y_z_per_TPa": [2.93, 2.93, 3.46], "longitudinal_sound_speed_km_per_s": 5.48, "transverse_sound_speed_km_per_s": 3.02, "mean_sound_speed_km_per_s": 3.36, "debye_temperature_K": 382, "minimum_lattice_thermal_conductivity_W_per_m_K": 0.93}, "measured": ["Measured: density 6.23 g/cm³ (tetragonal PbFCl type, X-ray density).", "Measured: density 6.06 g/cm³ (tetragonal PbFCl type, X-ray density).", "Measured: density 6.1 g/cm³ (tetragonal PbFCl type, 298 K, directly measured, not X-ray)."], "structure": {"origin_choice": 2, "cell": {"a": 3.946, "c": 6.935}, "sites": [["Nd", "2c", 0.25, 0.25, 0.2281], ["S", "2c", 0.25, 0.25, 0.6487], ["F", "2a", 0.75, 0.25, 0]], "relaxed_in": "r²SCAN", "starting_structure": "a measured one from the Crystallography Open Database"}, "ground_state": {"method": "r²SCAN", "program": "our DFT code", "energy_above_hull_meV_per_atom": 0, "magnetic_order_without_4f_moments": "none"}, "run_times": {"this_property": ["Our DFT code, r²SCAN relaxation in a fixed cell for the elastic constants, 4 runs (6 atoms, 192 k-points, 4 steps): 16 to 22 s each on 4 vCPUs (AMD EPYC), summing to 74 s."]}}